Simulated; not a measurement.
{"series": "The ions of ScCl₃₋ₙBrₙ, in the gas", "what_changes": "the number of Cl ligands that Br replaces, n", "about": "These values are gathered from the members' own records, and the series may have further members that aren't given here. A pair of members is compared in the methods that have both. The methods disagree on it if two put it in opposite orders, each by more than any stated margin, and it's otherwise too close to tell if one is within that margin. Signs are counted likewise. A percentage is null where the mean size is within the margin. Agreement between methods doesn't show that they're right.", "quantities": [{"quantity": "the vertical ionisation energy, in eV", "methods_and_checks": ["Single points in PySCF, in a triple-zeta basis with diffuse functions (quadruple zeta for CCSD(T)), on ωB97X-D3(BJ) structures, with a shared spin–orbit shift and, unless the value is vertical, zero-point energy. A member may never have been made. The check that follows covers only the members that are marked as within it. On 24 measured vertical ionisation energies of transition metals' compounds (d⁰ and d¹⁰ halides and oxides, metallocenes and two carbonyls), ωB97M-V is off by a mean of 0.22 eV (2.3%), which passes the limit of 5% that was set beforehand, as do its trends."], "members": [{"member": "ScCl3", "ωB97M-V": 11.67, "PBE0-D3(BJ)": 11.17, "r²SCAN-D4": 10.9, "B2GP-PLYP-D3(BJ)": 11.5, "CCSD(T)": 11.76}, {"member": "ScCl2Br", "ωB97M-V": 11.02, "PBE0-D3(BJ)": 10.74, "r²SCAN-D4": 10.53, "B2GP-PLYP-D3(BJ)": 11.04, "CCSD(T)": 11.12}, {"member": "ScBr3", "ωB97M-V": 10.73, "PBE0-D3(BJ)": 10.26, "r²SCAN-D4": 10.06, "B2GP-PLYP-D3(BJ)": 10.55, "CCSD(T)": 10.77}], "agreement": {"margin": 0.05, "all methods": {"on_each_member's_sign": {"agree": 3, "disagree": 0}, "on_each_pair's_order": {"agree": 3, "disagree": 0}}, "PBE0-D3(BJ) against ωB97M-V": {"on_each_member's_sign": {"agree": 3, "disagree": 0}, "on_each_pair's_order": {"agree": 3, "disagree": 0}, "mean_difference": -0.417, "mean_absolute_difference_as_percent_of_the_mean_size": 3.7, "mean_absolute_difference_in_changes_between_members_as_percent_of_their_mean_size": 23.4}, "r²SCAN-D4 against ωB97M-V": {"on_each_member's_sign": {"agree": 3, "disagree": 0}, "on_each_pair's_order": {"agree": 3, "disagree": 0}, "mean_difference": -0.643, "mean_absolute_difference_as_percent_of_the_mean_size": 5.8, "mean_absolute_difference_in_changes_between_members_as_percent_of_their_mean_size": 29.8}, "B2GP-PLYP-D3(BJ) against ωB97M-V": {"on_each_member's_sign": {"agree": 3, "disagree": 0}, "on_each_pair's_order": {"agree": 3, "disagree": 0}, "mean_difference": -0.11, "mean_absolute_difference_as_percent_of_the_mean_size": 1.1, "mean_absolute_difference_in_changes_between_members_as_percent_of_their_mean_size": 21.3}, "CCSD(T) against ωB97M-V": {"on_each_member's_sign": {"agree": 3, "disagree": 0}, "on_each_pair's_order": {"agree": 3, "disagree": 0}, "mean_difference": 0.0767, "mean_absolute_difference_as_percent_of_the_mean_size": 0.7, "mean_absolute_difference_in_changes_between_members_as_percent_of_their_mean_size": 6.4}}}, {"quantity": "the adiabatic ionisation energy, in eV", "methods_and_checks": ["Single points in PySCF, in a triple-zeta basis with diffuse functions (quadruple zeta for CCSD(T)), on ωB97X-D3(BJ) structures, with a shared spin–orbit shift and, unless the value is vertical, zero-point energy. A member may never have been made. Each ion has the lowest form that any start reached. Other isomers weren't searched for, and may lie lower. The check that follows covers only the members that are marked as within it. On 23 measured adiabatic ionisation energies of transition metals' compounds (small oxides, carbonyls, Cp compounds and three monofluorides), ωB97M-V is off by a mean of 0.22 eV (2.9%), which passes the limit of 5% that was set beforehand, as do its trends."], "members": [{"member": "ScCl3", "ωB97M-V": 10.93, "PBE0-D3(BJ)": 10.73, "r²SCAN-D4": 10.65, "B2GP-PLYP-D3(BJ)": 10.95, "CCSD(T)": 11.06}, {"member": "ScCl2Br", "ωB97M-V": 10.45, "PBE0-D3(BJ)": 10.3, "r²SCAN-D4": 10.25, "B2GP-PLYP-D3(BJ)": 10.49, "CCSD(T)": 10.6}, {"member": "ScBr3", "ωB97M-V": 10.13, "PBE0-D3(BJ)": 9.95, "r²SCAN-D4": 9.91, "B2GP-PLYP-D3(BJ)": 10.12, "CCSD(T)": 10.25}], "agreement": {"margin": 0.05, "all methods": {"on_each_member's_sign": {"agree": 3, "disagree": 0}, "on_each_pair's_order": {"agree": 3, "disagree": 0}}, "PBE0-D3(BJ) against ωB97M-V": {"on_each_member's_sign": {"agree": 3, "disagree": 0}, "on_each_pair's_order": {"agree": 3, "disagree": 0}, "mean_difference": -0.177, "mean_absolute_difference_as_percent_of_the_mean_size": 1.7, "mean_absolute_difference_in_changes_between_members_as_percent_of_their_mean_size": 6.3}, "r²SCAN-D4 against ωB97M-V": {"on_each_member's_sign": {"agree": 3, "disagree": 0}, "on_each_pair's_order": {"agree": 3, "disagree": 0}, "mean_difference": -0.233, "mean_absolute_difference_as_percent_of_the_mean_size": 2.2, "mean_absolute_difference_in_changes_between_members_as_percent_of_their_mean_size": 10.0}, "B2GP-PLYP-D3(BJ) against ωB97M-V": {"on_each_member's_sign": {"agree": 3, "disagree": 0}, "on_each_pair's_order": {"agree": 3, "disagree": 0}, "mean_difference": 0.0167, "mean_absolute_difference_as_percent_of_the_mean_size": 0.2, "mean_absolute_difference_in_changes_between_members_as_percent_of_their_mean_size": 6.3}, "CCSD(T) against ωB97M-V": {"on_each_member's_sign": {"agree": 3, "disagree": 0}, "on_each_pair's_order": {"agree": 3, "disagree": 0}, "mean_difference": 0.133, "mean_absolute_difference_as_percent_of_the_mean_size": 1.3, "mean_absolute_difference_in_changes_between_members_as_percent_of_their_mean_size": 3.8}}}, {"quantity": "the adiabatic electron affinity, in eV", "methods_and_checks": ["Single points in PySCF, in a triple-zeta basis with diffuse functions (quadruple zeta for CCSD(T)), on ωB97X-D3(BJ) structures, with a shared spin–orbit shift and, unless the value is vertical, zero-point energy. A member may never have been made. Each ion has the lowest form that any start reached. Other isomers weren't searched for, and may lie lower. The check that follows covers only the members that are marked as within it. On 36 measured adiabatic electron affinities of transition metals' compounds (mostly oxides and carbonyls, with only two halides), ωB97M-V is off by a mean of 0.20 eV (9.8%), which passes the limit of 12% that was set beforehand, as do its trends."], "members": [{"member": "ScCl3", "ωB97M-V": 1.92, "PBE0-D3(BJ)": 1.86, "r²SCAN-D4": 1.83, "B2GP-PLYP-D3(BJ)": 1.79, "CCSD(T)": 1.75}, {"member": "ScCl2Br", "ωB97M-V": 2.0, "PBE0-D3(BJ)": 1.92, "r²SCAN-D4": 1.89, "B2GP-PLYP-D3(BJ)": 1.84, "CCSD(T)": 1.82}, {"member": "ScBr3", "ωB97M-V": 2.14, "PBE0-D3(BJ)": 2.04, "r²SCAN-D4": 1.99, "B2GP-PLYP-D3(BJ)": 1.95, "CCSD(T)": 1.96}], "agreement": {"margin": 0.05, "all methods": {"on_each_member's_sign": {"agree": 3, "disagree": 0}, "on_each_pair's_order": {"agree": 2, "disagree": 0, "too_close_to_tell": 1}}, "PBE0-D3(BJ) against ωB97M-V": {"on_each_member's_sign": {"agree": 3, "disagree": 0}, "on_each_pair's_order": {"agree": 3, "disagree": 0}, "mean_difference": -0.08, "mean_absolute_difference_as_percent_of_the_mean_size": 4.0, "mean_absolute_difference_in_changes_between_members_as_percent_of_their_mean_size": 18.2}, "r²SCAN-D4 against ωB97M-V": {"on_each_member's_sign": {"agree": 3, "disagree": 0}, "on_each_pair's_order": {"agree": 3, "disagree": 0}, "mean_difference": -0.117, "mean_absolute_difference_as_percent_of_the_mean_size": 5.8, "mean_absolute_difference_in_changes_between_members_as_percent_of_their_mean_size": 27.3}, "B2GP-PLYP-D3(BJ) against ωB97M-V": {"on_each_member's_sign": {"agree": 3, "disagree": 0}, "on_each_pair's_order": {"agree": 2, "disagree": 0, "too_close_to_tell": 1}, "mean_difference": -0.16, "mean_absolute_difference_as_percent_of_the_mean_size": 7.9, "mean_absolute_difference_in_changes_between_members_as_percent_of_their_mean_size": 27.3}, "CCSD(T) against ωB97M-V": {"on_each_member's_sign": {"agree": 3, "disagree": 0}, "on_each_pair's_order": {"agree": 3, "disagree": 0}, "mean_difference": -0.177, "mean_absolute_difference_as_percent_of_the_mean_size": 8.7, "mean_absolute_difference_in_changes_between_members_as_percent_of_their_mean_size": 4.5}}}, {"quantity": "the peak of the total cross section for ionisation by electrons, in Å²", "methods_and_checks": ["The binary-encounter-Bethe (BEB) model, on PySCF's Hartree–Fock orbitals with its threshold moved to DFT's ionisation energy, or on G₀W₀'s levels from ωB97X-D3(BJ). Both have core potentials beyond Ne. On 1 measured peak cross section of a transition metal's compound, BEB on Hartree–Fock's levels is off by 0.30 Å² (2.0%), but that is too few to judge."], "members": [{"member": "ScCl3", "BEB on Hartree–Fock's levels": 12.2, "BEB on G₀W₀'s levels": 13.6}, {"member": "ScCl2Br", "BEB on Hartree–Fock's levels": 13.0, "BEB on G₀W₀'s levels": 14.4}, {"member": "ScBr3", "BEB on Hartree–Fock's levels": 14.7, "BEB on G₀W₀'s levels": 16.2}], "agreement": {"BEB on G₀W₀'s levels against BEB on Hartree–Fock's levels": {"on_each_member's_sign": {"agree": 3, "disagree": 0}, "on_each_pair's_order": {"agree": 3, "disagree": 0}, "mean_difference": 1.43, "mean_absolute_difference_as_percent_of_the_mean_size": 10.8, "mean_absolute_difference_in_changes_between_members_as_percent_of_their_mean_size": 4.0}}}, {"quantity": "the mean static electronic polarisability, in Å³", "methods_and_checks": ["ωB97M-V without its VV10 term, in PySCF, with all electrons in x2c-TZVPPall and diffuse functions. The polarisability is the electronic part alone, from the dipole in small static fields. The check that follows covers only the members that are marked as within it. On 16 measured polarisabilities (of hydrides, halides, three metallocenes and OsO4), ωB97M-V is off by a mean of 0.31 Å³ (3.6%), which passes the limit of 6% that was set beforehand, as do its trends."], "members": [{"member": "ScCl3", "ωB97M-V": 11.2}, {"member": "ScCl2Br", "ωB97M-V": 12.4}, {"member": "ScBr3", "ωB97M-V": 14.9}]}]}